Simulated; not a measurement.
{"formula": "BeI2", "space_group": "Ibam", "property": "point defect", "of": {"defect": "I vacancy"}, "method": {"name": "DD-RSH-CAM supercell at one k-point, with the atoms held where r²SCAN+rVV10 left them after a search in PBEsol, and corrected for its size", "program": "VASP 6.6.1, with our DFT code for the band gap and the permittivities, and pydefect 0.10.1 for the correction", "known_error": "Seven anion vacancies' levels were 0.2 eV from measured ones on average."}, "notes": ["Charges from +1 to −1 were calculated, in a supercell of 48 atoms whose images lie 12.0 Å apart. There, at one mean-value k-point, away from Γ, VASP relaxed seven defect structures with PBEsol, and then, with r²SCAN+rVV10, the best at each charge that the defect held. A relaxation stops, often at its first step in the second functional, once it is predicted to gain under 4 meV more in the first or 8 meV in the second, and that gain is counted. One that runs out of steps may have up to 50 meV left. The size correction (after Kumagai and Oba) uses a static permittivity of 4.0 to 6.1 by axis.", "The remaining notes are on the crystal's structure and ground state.", "A real form can lie above another if it is made at high pressure or temperature. DFT can also misrank two forms, as r²SCAN puts rutile above anatase, and hcp Co above bcc.", "The gap of a halide in r²SCAN+rVV10 is typically 25 to 35% too narrow, by our tests.", "With spin–orbit coupling a gap in r²SCAN+rVV10 is usually too narrow, so it needn't be nearer the real one than the gap without."], "caution": "The crystal's structure or ground state is in some doubt; see the notes after the results.", "values": {"host_band_gap_eV": 5.88, "stable_charges": [1, 0, -1], "transition_levels": [{"charges": "+1/0", "above_valence_band_eV": 3.23, "below_conduction_band_eV": 2.65}, {"charges": "0/-1", "above_valence_band_eV": 4.1, "below_conduction_band_eV": 1.79}]}, "structure": {"cell": {"a": 5.985, "b": 11.329, "c": 6.01}, "sites": [["Be", "4a", 0, 0, 0.25], ["I", "8j", 0.224, 0.1186, 0]], "relaxed_in": "r²SCAN+rVV10", "starting_structure": "a measured one from the Crystallography Open Database"}, "ground_state": {"method": "r²SCAN+rVV10", "program": "our DFT code", "energy_above_hull_meV_per_atom": 13, "magnetic_order": "none"}, "notes_on_the_results": {"notes": ["VASP then ran DD-RSH-CAM on three of the defect's structures and on the perfect cell, with the atoms held. Those are the states that were stable in r²SCAN or might become so, and the hybrid hasn't tested any other charge. The valence-band top is the perfect cell's highest level, moved by r²SCAN's step from its k-point to the true top, and the gap of 5.9 eV is DD-RSH-CAM's by our DFT code. These values leave out spin–orbit coupling, which narrows the ground state's gap by 0.34 eV. DD-RSH-CAM's share of exact exchange falls from 100% at short range to 27% at long range, which is the inverse of the crystal's electronic permittivity, and is half way between at 0.4 Å.", "As the Fermi level rises through the gap, the defect's charge goes from +1 to 0, then −1. (+1/0) lies 3.23 eV above the valence-band top and 2.65 eV below the conduction-band bottom. (0/−1) lies 4.10 eV above the valence-band top and 1.79 eV below the conduction-band bottom.", "Counting from the valence-band top, the study from r²SCAN+rVV10's energies, in HSE06's gap of 4.8 eV, has (+1/0) at 2.41 eV; (0/−1) at 3.37 eV. That puts (+1/0) 2.37 eV and (0/−1) 1.41 eV below HSE06's conduction-band bottom.", "At a charge of +1, its 2 nearest Be (at first 2.42 Å away) move about 0.65 Å outwards. At a charge of 0, with one unpaired electron and 90% of the atoms' spin on two Be and one I, its 2 nearest Be (at first 2.42 Å away) move about 0.05 Å outwards. At a charge of −1, its 2 nearest Be (at first 2.42 Å away) move about 0.3 Å inwards.", "The remaining notes are on the crystal's structure and ground state.", "The crystal lies 13 meV per atom above another structure of this formula, a measured one (COD 1526855) in space group I4_1/acd."]}, "run_times": {"this_property": ["Our DFT code, r²SCAN DFPT permittivity and Born charges with their ground state (6 atoms, 48 k-points, further k-points of its own for the field's response): 19 s on 4 vCPUs (AMD EPYC).", "Our DFT code, RPA@r²SCAN dielectric matrix at one q-point with its ground state (6 atoms, 4 k-points, 850 empty bands, 150 eV screening cutoff): 13 s on 16 vCPUs (Intel Xeon).", "Our DFT code, DD-RSH-CAM single point (6 atoms, 32 k-points): 23 s on 16 vCPUs (Intel Xeon).", "Our DFT code, DD-RSH-CAM's screened stand-in single point with band energies (6 atoms, 32 k-points, bands at 4 k-points): 53 s on 16 vCPUs (Intel Xeon).", "Our DFT code, r²SCAN single point, 2 runs (6 atoms): 6 s (48 k-points) and 10 s (200 k-points) on 4 vCPUs (AMD EPYC).", "Our DFT code, r²SCAN single point with band energies, 3 runs (6 atoms, 48 k-points): from 6 s (bands at 11 k-points) to 11 s (bands at 77 k-points) on 4 vCPUs (AMD EPYC), summing to 24 s.", "Our DFT code, HSE06 single point with band energies (6 atoms, 32 k-points, bands at 4 k-points): 47 s on 16 vCPUs (Intel Xeon).", "Our DFT code, r²SCAN single point with band energies (6 atoms, 5×5×5 k-mesh, bands at 4 k-points): 6 s on 4 vCPUs (Intel Xeon).", "Our DFT code, r²SCAN DFPT Γ-point phonons, permittivity and Born charges with their ground state (6 atoms, 48 k-points, further k-points of its own for the field's response): 17 s on 16 vCPUs (Intel Xeon).", "pydefect, finite-size charge corrections, 8 runs: 2 to 3 s each on 4 vCPUs, summing to 18 s.", "Its runs, timed or not, include those on the perfect crystal, and the semilocal search for the defect's structures."]}}